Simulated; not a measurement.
{"material": "amorphous Hf₃₉La₂₆Al₂₄Ta₁₁ oxide", "family": "amorphous high-κ oxides", "design": {"base": "Hf", "second": "Al", "second_percent": 24, "third": "Ta", "third_percent": 11, "fourth": "La", "fourth_percent": 26, "nitrogen": 0}, "nominal_atomic_percent": {"Al": 8.56, "Hf": 13.9, "La": 9.27, "O": 64.35, "Ta": 3.92}, "method": "One cell of this glass, which learned potentials quenched from the melt and DFT then relaxed. One cell's values scatter about the glass's. Springs kept the hot anions from pairing. So fast a quench leaves more disorder than a real glass has, and the composition may really crystallise or unmix. VASP then calculated the cells in r²SCAN+rVV10 at one k-point, without spin. A learned potential proposes how the ions follow a strain or a field, and directions in which it slides are pinned. That can leave one cell's modulus a fifth too high. The moduli are Voigt's averages, an upper bound. Neighbours are counted within 1.32 times the cation's usual distance to its three nearest anions, and their means are over the cations. The mean bond length averages each kind of bond's median. The formation energy is from the elements' crystals and molecules, with no correction. The electrons' responses are plain r²SCAN's. The spectrum is of independent electrons on a finer mesh, with the empty bands raised by HSE06's shift. Tauc's line is fitted where α is 30,000 to 200,000 per cm, and no gap is given where it ends well below the cells' lowest transitions. The index is at 633 nm, from ε∞ in a finite field, with that spectrum's dispersion.", "check_against_measurements": {"summary": "Against measurements on dense films and bulk glasses of oxides and oxynitrides, this method's mean error, and its root-mean-square error in a change, were: density 1% low and 5% (45 cases); Young's modulus 18% low and 21% (29 cases); index 1% high and 3% (34 cases); dielectric constant κ 3% low and 37% (76 cases); Tauc gap 13% low and 23% (31 cases, and 1 with no value). Over amorphous materials of all sorts, they were 1% high and 2% for 50 bond lengths, and 1% high and 13% for 53 coordination numbers. No formation energy or thermal conductivity was compared.", "properties": {"density": {"bar": "met", "least_change_taken_as_resolved": "12%"}, "Young's modulus": {"bar": "missed, with an error in a change of 21% (23% among films), against a bar of 11% and 64% for predicting no change", "least_change_taken_as_resolved": "26%"}, "refractive index": {"bar": "missed, with an error in a change of 4.1% among films, against a bar of 3.5% and 19% for predicting no change", "least_change_taken_as_resolved": "7%"}, "dielectric constant κ": {"bar": "missed, with an error in a change of 37% (45% among films), against a bar of 15% and 90% for predicting no change", "least_change_taken_as_resolved": "57%"}, "Tauc gap": {"bar": "missed, with an error in a change of 23%, against a bar of 9% and 39% for predicting no change", "least_change_taken_as_resolved": "26%"}, "mean bond length": {"bar": "missed, with an error in a change of 2.7% among films, against a bar of 2% and 22% for predicting no change", "least_change_taken_as_resolved": "4%"}, "mean coordination number": {"bar": "missed, with an error in a change of 13% (15% among films), against a bar of 10% and 69% for predicting no change", "least_change_taken_as_resolved": "17%"}}}, "atoms_in_the_cell": {"Al": 9, "Hf": 14, "La": 9, "O": 65, "Ta": 4}, "density_g_per_cm3": 7.313, "youngs_modulus_gpa": 142.348, "mean_coordination": 6.194, "mean_bond_length_angstrom": 2.176, "formation_energy_ev_per_atom": -3.569, "bulk_modulus_gpa": 128.235, "shear_modulus_gpa": 54.125, "failures": [], "structure_from_the_learned_potential": {"cubic_cell_side_angstrom": 10.974, "positions_angstrom": {"Al": [[2.269, 0.777, 0.794], [3.682, 0.631, 5.081], [4.896, 2.006, 10.295], [8.707, 9.415, 5.815], [1.002, 10.973, 3.638], [0.366, 2.976, 10.268], [9.801, 9.578, 2.73], [10.939, 1.944, 2.255], [5.115, 1.793, 2.156]], "Hf": [[9.048, 5.589, 9.433], [3.095, 5.69, 6.502], [5.389, 8.174, 5.769], [8.959, 6.246, 5.37], [9.675, 8.746, 10.563], [1.806, 8.639, 1.008], [1.574, 8.435, 4.997], [10.232, 0.676, 8.129], [5.926, 4.906, 8.164], [7.79, 2.397, 10.018], [6.514, 8.305, 8.746], [7.009, 10.479, 0.255], [4.474, 7.113, 10.809], [1.641, 5.822, 10.119]], "La": [[7.32, 7.542, 2.627], [2.56, 9.926, 8.561], [5.927, 0.502, 7.318], [0.335, 3.624, 4.972], [5.773, 4.538, 4.581], [9.961, 5.253, 1.795], [8.04, 1.201, 3.262], [2.741, 5.71, 2.582], [4.245, 9.799, 2.943]], "O": [[8.43, 9.572, 4.025], [6.401, 3.682, 6.618], [3.449, 4.983, 4.705], [5.76, 8.806, 10.622], [4.935, 10.298, 5.323], [3.844, 1.555, 0.794], [6.397, 2.75, 3.06], [1.861, 3.838, 6.604], [2.091, 8.008, 3.14], [8.776, 4.208, 5.286], [6.164, 0.759, 9.848], [1.757, 6.232, 8.091], [0.925, 2.01, 0.741], [1.821, 3.522, 9.439], [7.489, 5.135, 2.727], [3.78, 8.147, 1.394], [9.57, 10.664, 6.602], [1.053, 6.658, 0.901], [9.463, 6.799, 3.55], [5.142, 6.169, 6.506], [3.94, 4.295, 7.835], [10.647, 10.109, 9.392], [10.115, 2.397, 6.721], [7.148, 6.804, 5.104], [0.084, 9.487, 4.066], [2.004, 10.627, 2.164], [6.059, 6.179, 0.742], [0.851, 4.566, 2.929], [3.32, 5.43, 0.066], [8.002, 9.433, 9.616], [8.13, 3.981, 8.442], [9.925, 5.637, 7.332], [8.047, 1.433, 8.148], [3.787, 1.481, 9.017], [5.818, 3.335, 9.414], [3.349, 7.822, 5.867], [7.122, 9.085, 6.715], [7.513, 1.555, 5.586], [2.511, 7.827, 10.095], [8.392, 9.354, 1.379], [2.237, 10.347, 10.726], [0.97, 6.521, 5.629], [6.021, 2.597, 0.677], [4.116, 1.266, 3.529], [2.309, 10.498, 4.837], [7.516, 6.519, 8.47], [10.577, 7.255, 9.278], [8.061, 4.256, 0.039], [5.351, 7.982, 3.794], [8.881, 6.864, 0.083], [1.044, 8.829, 7.063], [1.002, 1.773, 3.708], [10.798, 4.69, 10.441], [9.597, 2.964, 2.574], [8.252, 1.044, 0.477], [10.797, 8.974, 1.288], [4.771, 4.487, 2.286], [9.631, 7.946, 6.275], [5.129, 6.717, 8.995], [10.275, 0.332, 2.589], [4.921, 9.297, 7.919], [3.758, 1.635, 6.471], [9.953, 2.168, 9.647], [1.307, 1.179, 7.95], [6.017, 0.123, 1.954]], "Ta": [[8.297, 2.886, 6.689], [0.167, 7.155, 7.411], [6.424, 4.412, 1.376], [2.655, 2.624, 7.87]]}}, "structure_relaxed_by_dft": {"cubic_cell_side_angstrom": 10.933, "positions_angstrom": {"Al": [[2.238, 0.797, 0.805], [3.658, 0.65, 5.078], [4.894, 1.984, 10.336], [8.679, 9.409, 5.775], [0.958, 0.011, 3.648], [0.348, 2.963, 10.24], [9.772, 9.506, 2.71], [10.848, 1.949, 2.26], [4.825, 2.304, 2.254]], "Hf": [[9.044, 5.557, 9.335], [3.108, 5.672, 6.475], [5.361, 8.162, 5.733], [8.908, 6.276, 5.331], [9.676, 8.701, 10.509], [1.827, 8.611, 1.006], [1.599, 8.409, 4.953], [10.209, 0.684, 8.092], [5.926, 4.859, 8.161], [7.765, 2.338, 9.998], [6.523, 8.244, 8.684], [7.004, 10.374, 0.217], [4.427, 7.096, 10.739], [1.61, 5.795, 10.055]], "La": [[7.215, 7.598, 2.572], [2.536, 9.925, 8.523], [5.916, 0.486, 7.27], [0.321, 3.668, 4.96], [5.812, 4.602, 4.605], [9.92, 5.276, 1.781], [7.9, 1.139, 3.13], [2.765, 5.668, 2.521], [4.249, 9.85, 2.893]], "O": [[8.387, 9.519, 3.99], [6.321, 3.593, 6.608], [3.486, 4.988, 4.663], [5.804, 8.698, 10.573], [4.904, 10.267, 5.289], [3.79, 1.623, 0.858], [6.427, 2.875, 3.09], [1.89, 3.817, 6.556], [2.102, 7.967, 3.103], [8.678, 4.243, 5.287], [6.143, 0.746, 9.816], [1.783, 6.208, 8.04], [0.893, 2.009, 0.75], [1.789, 3.539, 9.413], [7.459, 5.202, 2.717], [3.796, 8.147, 1.376], [9.574, 10.638, 6.553], [1.059, 6.626, 0.895], [9.438, 6.833, 3.522], [5.156, 6.132, 6.499], [3.936, 4.269, 7.842], [10.671, 10.061, 9.337], [10.08, 2.407, 6.679], [7.098, 6.841, 5.062], [0.078, 9.431, 4.059], [1.972, 10.615, 2.174], [5.869, 6.084, 0.88], [0.861, 4.554, 2.898], [3.294, 5.4, 0.029], [8.018, 9.372, 9.525], [8.072, 3.952, 8.411], [9.903, 5.606, 7.293], [8.017, 1.41, 8.114], [3.775, 1.502, 9.049], [5.792, 3.363, 9.508], [3.339, 7.773, 5.879], [7.099, 9.087, 6.674], [7.5, 1.512, 5.526], [2.508, 7.804, 10.043], [8.434, 9.266, 1.316], [2.289, 10.327, 10.704], [0.965, 6.493, 5.589], [6.068, 2.465, 0.772], [4.127, 1.382, 3.577], [2.293, 10.476, 4.822], [7.518, 6.475, 8.363], [10.602, 7.201, 9.25], [8.007, 4.221, 0.079], [5.247, 7.94, 3.767], [8.822, 6.825, 0.019], [1.051, 8.812, 7.011], [0.948, 1.784, 3.724], [10.722, 4.665, 10.398], [9.506, 2.982, 2.521], [8.271, 0.978, 0.459], [10.793, 8.943, 1.277], [4.607, 4.122, 2.155], [9.575, 7.934, 6.284], [5.155, 6.648, 8.968], [10.21, 0.324, 2.599], [4.907, 9.245, 7.893], [3.738, 1.581, 6.512], [9.903, 2.16, 9.601], [1.3, 1.193, 7.946], [6.166, 10.681, 1.999]], "Ta": [[8.246, 2.849, 6.639], [0.188, 7.142, 7.361], [6.477, 4.349, 1.368], [2.68, 2.642, 7.877]]}}, "run_times": ["melt and quench on the learned potential PET-MAD-S 1.6, 6 runs (101 atoms): 4,289 to 8,013 s each on 4 vCPUs (AMD EPYC, Intel Xeon).", "r²SCAN+rVV10 relaxation in VASP, 6 runs (101 atoms): 642 to 8,256 s each on 16 vCPUs (AMD EPYC, Intel Xeon).", "r²SCAN response to a field in VASP, 4 runs (101 atoms): 1,807 to 3,430 s each on 16 vCPUs (AMD EPYC).", "r²SCAN+rVV10 force constants in VASP, 4 runs (101 atoms): 665 to 1,627 s each on 16 vCPUs (AMD EPYC, Intel Xeon).", "r²SCAN+rVV10 elastic constants in VASP, 6 runs (101 atoms): 1,183 to 2,540 s each on 16 vCPUs (AMD EPYC, Intel Xeon).", "HSE06 levels in VASP, 4 runs (101 atoms): 263 to 385 s each on 16 vCPUs (AMD EPYC, Intel Xeon).", "r²SCAN optical spectrum in VASP, 4 runs (101 atoms): 760 to 1,171 s each on 16 vCPUs (AMD EPYC, Intel Xeon).", "r²SCAN response to a field in VASP (again, by damped steps, as the Born charges had missed their sum rule) (101 atoms): 2,490 s on 16 vCPUs (AMD EPYC)."]}